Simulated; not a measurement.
{"formula": "Cu3PS4", "space_group": "I-42m", "property": "Pockels effect", "method": {"name": "r²SCAN perturbation theory for χ⁽²⁾, the Raman tensors, the Born charges and the vibrations at Γ, in a clamped cell at 0 K and at low optical frequency", "program": "The DFT code, with our own scripts for combining those by Veithen, Gonze and Ghosez's formula", "known_error": "In our tests on three crystals whose gaps in r²SCAN are under 1.5 eV, CdSe's r was 0.9 times the measured one, GaAs's 1.4 times, and CuCl's had the wrong sign."}, "notes": ["r is in Voigt's notation, with x, y and z along a, b and c. Symmetry gives the entries that aren't listed, and all change sign in the inverted crystal.", "Each largest value is over all polarisations of the light and directions of the field. The field's sense, which isn't given, is the one that makes r positive, and its parts' signs follow that.", "A field E changes the refractive index n by −n³rE/2.", "Copper's filled 3d levels lie too high in r²SCAN, which often makes the gap far too narrow, so the electrons' response may be several times too large.", "The remaining notes are on the crystal's structure and ground state.", "r²SCAN puts Cu's and Ag's filled d levels too high, so such a compound's gap is typically 0.6 to 1.1 eV too narrow, and can close."], "values": {"largest_r_pm_per_V": 1.58, "largest_n3r_pm_per_V": 43.4, "largest_n3r_over_the_permittivity_along_the_field_pm_per_V": 4.04, "of_the_largest_r": {"light_polarised": "at θ = 50° from z and φ = 45° from x", "field": "at θ = 65° from z and φ = 45° from x", "electrons_part_pm_per_V": 1.25, "ions_part_pm_per_V": 0.33, "clamped_permittivity_along_the_field": 10.7, "vibrations_that_give_most": [{"frequency_cm-1": 293, "part_pm_per_V": 0.69, "kinetic_energy": "82% on S and 10% on Cu"}, {"frequency_cm-1": 447, "part_pm_per_V": -0.25, "kinetic_energy": "62% on P and 38% on S"}]}, "r_pm_per_V": {"r41": 1.46, "r63": 1.12}, "electrons_parts_pm_per_V": {"r41": 1.09, "r63": 1.12}, "ions_parts_pm_per_V": {"r41": 0.37, "r63": 0.0}, "refractive_indices_for_light_polarised": {"across c": 3.002, "along c": 3.044}}, "structure": {"cell": {"a": 5.188, "c": 10.201}, "sites": [["Cu", "2a", 0, 0, 0], ["Cu", "4d", 0, 0.5, 0.25], ["P", "2b", 0, 0, 0.5], ["S", "8i", 0.232, 0.232, 0.3805]], "relaxed_in": "r²SCAN", "starting_structure": "a calculated one from the Open Quantum Materials Database"}, "ground_state": {"method": "r²SCAN", "program": "dft", "energy_above_hull_meV_per_atom": 6, "magnetic_order": "none"}, "notes_on_the_results": {"notes": ["The electrons' response keeps r²SCAN's own gap, which is about 1.4 eV on its k-mesh, though a mesh can miss the band edges. The cell is clamped, as above its acoustic resonances, so the part that a piezoelectric strain adds is left out.", "The product n³r is largest for about the same light and field as r.", "The ratio of n³r to the clamped permittivity along the field is largest for about the same light and field as r.", "The remaining notes are on the crystal's structure and ground state.", "The crystal lies 6 meV per atom above another structure of this formula, a measured one (COD 8104123) in space group Pmn2_1."]}, "run_times": {"this_property": ["r²SCAN DFPT Raman tensors and χ⁽²⁾ with their ground state (8 atoms, 5×5×5 k-mesh, 9×9×9 k-mesh for the density and further k-points of its own for the field's response): 2.5 min on 16 vCPUs (AMD EPYC).", "r²SCAN DFPT Γ-point phonons, permittivity and Born charges with their ground state (8 atoms, 144 k-points, further k-points of its own for the field's response): 47 s on 16 vCPUs (AMD EPYC).", "Together these used 52 vCPU-minutes."]}}